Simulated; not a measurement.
{"formula": "ZnNiMoO(PO4)2", "space_group": "Pnma", "property": "relaxed structure and formation energy", "method": {"name": "r²SCAN+U (U = 2.4 eV on Ni and 2.7 eV on Mo)", "program": "dft", "known_error": "On oxides and halides with a U in our tests, it missed measured formation enthalpies by 0.03 eV per atom and volumes by 1% on average. Its competing phases and elements may have used any of our builds. Put on one zero, their energies agreed within 0.13 meV per atom in nine of ten, but about one magnetic run in fifty ended in another state."}, "notes": ["The hull is built from a list of measured and predicted phases of these elements, in the same method. Most of those were relaxed by a learned potential and then loosely by DFT, which in a few left the potential's cell as it was.", "The energies of the metals with a U, and of O₂, F₂ and Cl₂, each have a shift that is fitted to measured formation enthalpies.", "A label such as P1 counts that element's sites, in the structure's order.", "The formation energy is relative to hcp Zn, Ni's fitted energy, Mo's fitted energy, black P (measured enthalpies usually start from red P or else from white P, which lies higher) and O₂'s fitted energy.", "The gap in r²SCAN+U may be too narrow, but a U on Mo or W can also open a gap in a crystal that is really a metal.", "r²SCAN+U can choose the wrong magnetic order, or give one to a crystal that really has none."], "caution": "Some of these results are doubtful; see the notes after them.", "structure": {"cell": {"a": 14.207, "b": 6.383, "c": 7.432}, "sites": [["Zn", "4c", 0.1856, 0.25, 0.0445], ["Ni", "4a", 0, 0, 0], ["Mo", "4c", 0.1179, 0.25, 0.6366], ["P", "4c", 0.3113, 0.25, 0.6332], ["P", "4c", 0.4258, 0.25, 0.1509], ["O", "4c", 0.0059, 0.25, 0.4882], ["O", "4c", 0.0677, 0.25, 0.8753], ["O", "4c", 0.2368, 0.25, 0.4813], ["O", "4c", 0.2464, 0.25, 0.8018], ["O", "4c", 0.4714, 0.25, 0.3373], ["O", "8d", 0.1309, 0.545, 0.1261], ["O", "8d", 0.1393, 0.5645, 0.6238]], "relaxed_in": "r²SCAN+U (U = 2.4 eV on Ni and 2.7 eV on Mo)", "before_relaxation": {"source": "a calculated one from the Materials Project", "space_group": "Pnma", "cell": {"a": 14.342, "b": 6.438, "c": 7.616}, "sites": [["Zn", "4c", 0.2195, 0.25, 0.0605], ["Ni", "4a", 0, 0, 0], ["Mo", "4c", 0.1152, 0.25, 0.6437], ["P", "4c", 0.3077, 0.25, 0.6232], ["P", "4c", 0.4275, 0.25, 0.1533], ["O", "4c", 0.0047, 0.25, 0.4863], ["O", "4c", 0.0563, 0.25, 0.869], ["O", "4c", 0.2317, 0.25, 0.4772], ["O", "4c", 0.2443, 0.25, 0.7957], ["O", "4c", 0.4724, 0.25, 0.3357], ["O", "8d", 0.1378, 0.5418, 0.1151], ["O", "8d", 0.1413, 0.567, 0.6271]]}}, "values": {"formation_energy_eV_per_atom": -2.094, "energy_above_hull_meV_per_atom": 69, "band_gap_eV": 1.68, "gap_is_direct": true, "least_direct_gap_eV": 1.68, "density_g_per_cm3": 4.2, "volume_Å3_per_atom": 12.04, "magnetic_order": "ferrimagnetic", "kind_of_order_is_decided_in_this_method": true, "net_moment_μB_per_formula_unit": 0.0, "dimensions_of_bonding": 3, "is_polar": false, "nearest_neighbours_Å": {"P–O": 1.52, "Mo–O": 1.91, "Zn–O": 2.0, "Ni–O": 2.04}, "neighbours": {"Zn": "4 O (1 at 2.00, 1 at 2.10 and 2 at 2.13 Å) [ZnO₄, all to one side, with angles of 79, 83, 115 and 125°]", "Ni": "6 O (2 at 2.04, 2 at 2.08 and 2 at 2.10 Å) [NiO₆ octahedron, angles 76 to 104°]", "Mo": "6 O at 1.91 to 2.20 Å [MoO₆ octahedron, uneven bonds, angles 68 to 111°]", "P1 and P2": "4 O at 1.52 to 1.56 Å", "O1, O3 and O7": "1 P at 1.52 to 1.55 Å and 1 Mo at 1.94 to 2.05 Å (P–O–Mo 99 to 172°)", "O2": "1 Mo at 1.91 Å, 2 Ni at 2.08 Å and 1 Zn at 2.10 Å", "O4": "1 P at 1.56 Å, 1 Zn at 2.00 Å and 1 Mo at 2.20 Å", "O5": "1 P at 1.53 Å and 2 Ni at 2.04 Å", "O6": "1 P at 1.55 Å, 1 Ni at 2.10 Å and 1 Zn at 2.13 Å"}, "shortest_distances_of_other_pairs_Å": {"Zn–Ni": 3.1, "Zn–Mo": 3.18, "Ni–Ni": 3.19, "Ni–Mo": 3.56}, "lowest_mixture_of_other_formulas": [{"formula": "ZnNiP2O7", "space_group": "P2_1/c", "share_of_atoms": 0.786, "formation_energy_eV_per_atom": -2.194, "structure_is_from": "the Materials Project"}, {"formula": "MoO2", "space_group": "P4_2/mnm", "share_of_atoms": 0.214, "formation_energy_eV_per_atom": -2.052, "structure_is_from": "the Materials Project"}], "energy_above_that_mixture_meV_per_atom": 69}, "notes_on_the_results": {"notes": ["DFT reaches this structure both by itself and after a learned potential has taken the relaxation's first steps. No distortion of lower symmetry was looked for, except any that an order of spins or orbitals brings, so the crystal may be unstable against one.", "The crystal's relaxation moved far from the starting structure.", "Through its 4 O, Zn shares edges with 2 Ni and 1 Mo, and corners with 3 P. Through its 6 O, Ni shares edges with 2 Zn and 2 Ni, and corners with 2 Mo and 4 P. Through its 6 O, Mo shares edges with 1 Zn and 1 P, and corners with 2 Ni and 3 P. Through its 4 O, P1 shares an edge with 1 Mo, and corners with 3 Zn and 2 Ni. Through its 4 O, P2 shares corners with 2 Ni and 3 Mo.", "No other structure of this formula was found to lie lower.", "Occupations of the d shells' natural orbitals, out of 1 for each spin, with U = 2.7 eV on Mo and 2.4 eV on Ni: Ni, majority 1.00 × 3, 0.99 × 2 and minority 1.00 × 2, 0.99, 0.15, 0.11; Mo, majority 0.98, 0.97, 0.35, 0.31, 0.29 and minority 0.31, 0.29, 0.23, 0.17, 0.14.", "The electrons with a U may settle in several states, and this is the lowest that a search found in this cell.", "The band gap is direct, at Γ. Both edges of the gap belong to the spin of the negative moments."]}, "run_times": {"relaxation_and_ground_state": ["The learned potential PET-OMat, first guess at the structure, which DFT may not use (56 atoms): 14 s on 4 vCPUs (Intel Xeon).", "r²SCAN+U single point, 42 runs (spin-polarised): from 11 s (56 atoms, 18 k-points, light settings) to 3.0 min (112 atoms, 8 k-points, light settings) on 16 vCPUs, summing to 30 min.", "r²SCAN+U single point, 3 runs (56 atoms, light settings): from 49 s (18 k-points) to 53 s (8 k-points, spin-polarised) on 4 vCPUs (Intel Xeon), summing to 2.6 min.", "r²SCAN+U search for the lowest filling of the orbitals, 2 runs (56 atoms, 4 k-points, spin-polarised, light settings): 2.8 to 3.0 min each on 16 vCPUs (Intel Xeon).", "r²SCAN+U search for the lowest filling of the orbitals (56 atoms, 4 k-points, spin-polarised, light settings): 1.7 min on 4 vCPUs (Intel Xeon).", "r²SCAN+U relaxation, 6 runs: from 21 s (56 atoms, 36 k-points, 2 steps) to 3.5 min (112 atoms, 8 k-points, spin-polarised, 7 steps) on 16 vCPUs (Intel Xeon), summing to 7.3 min.", "r²SCAN+U single point with band energies, 2 runs (56 atoms, 64 k-points, spin-polarised): 73 s (bands at 4 k-points) and 2.3 min (bands at 36 k-points) on 16 vCPUs (Intel Xeon).", "Together these used 13 vCPU-hours."]}}